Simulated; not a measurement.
{"formula": "YU2O6", "space_group": "Imm2", "property": "effective masses", "method": {"name": "r²SCAN+U without spin–orbit coupling or phonons, as the bare bands' conductivity masses, averaged over each edge's carriers at 300 K", "program": "The DFT code and BoltzTraP2 26.3.1"}, "notes": ["A carrier's mass is the harmonic mean over directions.", "The distance to the next band is the least at one k-point, among the states within 0.1 eV of the edge.", "The masses are averaged over magnetic domains.", "The moments are held in their order, which a real crystal may have lost at 300 K. Another order, even of nearly the same energy, can halve or double a heavy mass.", "Values are capped at 50 mₑ. A heavier mass is only rough, and the interpolation's noise can make it far too light.", "These masses can depend strongly on the U, and with the same U two codes differed by a quarter in one of our tests. Real carriers in such a crystal may hop as small polarons, which are left out.", "In reality an actinide's 5f bands are much changed by spin–orbit coupling and by correlation, which are left out, so the figures for any edge that is made of them are only a rough guide.", "The remaining notes are on the crystal's structure and ground state.", "The ground state's moments on uranium are the spins alone, without the orbital moments that spin–orbit coupling brings. The real moments on uranium, and their order, may be quite different, or they may vanish.", "In our tests on UO₂, CeO₂ and CeF₃, the gap in r²SCAN+U was about 1 to 3 eV too narrow (against the measured gaps in Chen and Kaltsoyannis, J. Phys. Chem. C 126, 11426, 2022; Lukens et al., Chemical Science, 2023; and Itoh et al., Journal of Luminescence, 2009).", "With spin–orbit coupling a gap in r²SCAN+U is usually too narrow, so it needn't be nearer the real one than the gap without.", "r²SCAN+U can choose the wrong magnetic order, or give one to a crystal that really has none.", "With a U, an order of the f orbitals can distort a crystal far more than it really does."], "caution": "Some of these results are doubtful; see the notes after them.", "structure": {"cell": {"a": 3.945, "b": 5.382, "c": 11.105}, "sites": [["Y", "2a", 0, 0, 0], ["U", "2a", 0, 0, 0.3311], ["U", "2a", 0, 0, 0.6651], ["O", "4d", 0, 0.244, 0.5033], ["O", "4d", 0, 0.245, 0.8251], ["O", "4d", 0, 0.2593, 0.1673]], "relaxed_in": "r²SCAN+U (U = 1 eV on uranium)", "starting_structure": "a calculated one from the Materials Project"}, "values": {"electron_mass_mₑ": 5.0, "electron_masses_by_direction_mₑ": {"along c": 2.9, "along b": 4.9, "along a": 18}, "electron_density_of_states_mass_mₑ": 5.7, "effective_density_of_conduction_states_at_300_K_per_cm3": 3.4e+20, "distance_to_the_next_conduction_band_of_its_spin_eV": 0.07, "hole_mass_mₑ": 16, "hole_masses_by_direction_mₑ": {"along b": 6.1, "along c": 48, "along a": "over 50"}, "hole_density_of_states_mass_mₑ": 19, "effective_density_of_valence_states_at_300_K_per_cm3": 2.1e+21, "distance_to_the_next_valence_band_of_its_spin_eV": 0.08}, "ground_state": {"method": "r²SCAN+U", "program": "dft", "energy_above_hull_meV_per_atom": 15, "magnetic_order": "antiferromagnetic"}, "notes_on_the_results": {"notes": ["Holes: 6.12 mₑ along b, 47.5 along c and 270 along a, with a harmonic mean of 15.9. Their density-of-states mass, with all bands and valleys, is 19.4 mₑ. At the edge's own wavevector, the next band of its spin lies 0.13 eV lower. Among the states within 0.1 eV of the edge, that vertical distance falls to about 0.08 eV.", "The gap of these bands, 0.66 eV, is well under HSE06's, 1.73, so their edges may be other states than the real ones, or have other shapes.", "The magnetic cell is twice as large as the crystal's primitive cell. That folds the bands, so the next band can be the same one, brought from another wavevector.", "The remaining notes are on the crystal's structure and ground state.", "The crystal's relaxation began in space group Immm with 9 atoms in the primitive cell, and didn't keep that symmetry.", "Against the structure on which the magnetic orders were first compared, the lowest one's relaxation strains the crystal by up to 3.3% and shifts atoms by up to 0.07 Å."], "on_the_method": {"known_error": "We have no test on magnets or on bands as narrow as its electrons' and holes', whose masses depend strongly on the functional and the U, and whose real carriers often hop as small polarons."}}, "run_times": {"this_property": ["r²SCAN+U single point with band energies, 5 runs (18 atoms, 480 k-points, spin-polarised): from 2.5 min (bands at 1 k-point) to 5.3 min (bands at 302 k-points) on 16 vCPUs (Intel Xeon), summing to 20 min.", "BoltzTraP2, band interpolation and Boltzmann transport (18 atoms, 10 bands, 334 irreducible k-points): 9 s on 4 vCPUs (AMD EPYC).", "Together these used 5.4 vCPU-hours."]}}